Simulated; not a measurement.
{"formula": "MgAl2Si6O16", "space_group": "P1", "property": "effective masses", "method": {"name": "r²SCAN without spin–orbit coupling or phonons, as the bare bands' conductivity masses, averaged over each edge's carriers at 300 K", "program": "The DFT code and BoltzTraP2 26.3.1", "known_error": "We have no test on bands as narrow as its holes', whose masses depend strongly on the functional, and whose real carriers often hop as small polarons, while in our tests the electrons' masses of 12 semiconductors were 8% off HSE06's."}, "notes": ["A carrier's mass is the harmonic mean over directions.", "The distance to the next band is the least at one k-point, among the states within 0.1 eV of the edge.", "Values are capped at 50 mₑ. A heavier mass is only rough, and the interpolation's noise can make it far too light.", "Coordinates of k are in the reciprocal axes of the conventional cell.", "The remaining notes are on the crystal's structure and ground state.", "The gap in r²SCAN is typically 20 to 30% too narrow, by our tests."], "caution": "The crystal's structure or ground state is in some doubt; see the notes after the results.", "structure": {"cell": {"a": 5.017, "b": 8.584, "c": 8.658, "alpha": 84.52, "beta": 88.7, "gamma": 88.82}, "sites": [["Mg", "1a", 0.0017, 0.0018, -0.001], ["Al", "1a", 0.1951, 0.6166, 0.1563], ["Al", "1a", 0.4749, 0.1254, 0.0166], ["Si", "1a", 0.0084, 0.614, 0.5154], ["Si", "1a", 0.3248, 0.1067, 0.6643], ["Si", "1a", 0.5028, 0.7491, 0.6602], ["Si", "1a", 0.6895, 0.7503, 0.0017], ["Si", "1a", 0.8329, 0.2658, 0.5145], ["Si", "1a", 0.9789, 0.2702, 0.1605], ["O", "1a", 0.0144, 0.7598, 0.0277], ["O", "1a", 0.0352, 0.1302, 0.5878], ["O", "1a", 0.1148, 0.4314, 0.1117], ["O", "1a", 0.1125, 0.6483, 0.3429], ["O", "1a", 0.2027, 0.1247, 0.1482], ["O", "1a", 0.2348, 0.654, 0.6375], ["O", "1a", 0.2749, 0.122, 0.85], ["O", "1a", 0.4341, 0.9344, 0.6399], ["O", "1a", 0.5351, 0.6433, 0.1302], ["O", "1a", 0.537, 0.2329, 0.5889], ["O", "1a", 0.619, 0.7035, 0.8315], ["O", "1a", 0.6226, 0.9384, 0.0095], ["O", "1a", 0.7378, 0.7165, 0.5383], ["O", "1a", 0.7661, 0.222, 0.0335], ["O", "1a", 0.8295, 0.256, 0.3289], ["O", "1a", 0.9324, 0.4312, 0.5591]], "relaxed_in": "r²SCAN", "starting_structure": "a calculated one from the Alexandria database"}, "values": {"electron_mass_mₑ": 0.61, "electron_masses_by_direction_mₑ": {"at 5° from a": 0.54, "across that direction": 0.65}, "electron_density_of_states_mass_mₑ": 0.6, "effective_density_of_conduction_states_at_300_K_per_cm3": 1.2e+19, "conduction_bottom_at": "Γ", "distance_to_the_next_conduction_band_eV": 1.84, "hole_mass_mₑ": 7.9, "hole_masses_by_direction_mₑ": {"at 20° from the normal to the ab plane": 3.0, "at 19° from a": 28, "at 2° from the normal to the ac plane": "over 50"}, "hole_density_of_states_mass_mₑ": 13, "effective_density_of_valence_states_at_300_K_per_cm3": 1.2e+21, "valence_top_at": "near k = (0.23, −0.12, 0.12)", "distance_to_the_next_valence_band_eV": 0.07}, "ground_state": {"method": "r²SCAN", "program": "dft", "energy_above_hull_meV_per_atom": 90, "magnetic_order": "none"}, "notes_on_the_results": {"notes": ["The valence band comes within 0.02 eV of its top at Γ too.", "Holes, whose edge lies at a point near k = (0.23, −0.12, 0.12): 2.99 mₑ at 20° from the normal to the ab plane, 28.3 at 19° from a and 120 at 2° from the normal to the ac plane, with a harmonic mean of 7.93. Their band comes within 0.02 eV of that edge at Γ, where the gap counts as direct. Their density-of-states mass, with all bands and valleys, is 12.8 mₑ. At the edge's own wavevector, the next band lies 0.17 eV lower. Among the states within 0.1 eV of the edge, that vertical distance falls to about 0.07 eV.", "The remaining notes are on the crystal's structure and ground state.", "Another structure of this formula, one from the Materials Project in space group P1 too but with its atoms arranged differently, lies 20 meV per atom below the crystal."]}, "run_times": {"this_property": ["r²SCAN single point with band energies, 5 runs (25 atoms, 24 k-points): from 17 s (bands at 74 k-points) to 41 s (bands at 320 k-points) on 16 vCPUs (Intel Xeon), summing to 2.5 min.", "r²SCAN single point with band energies (25 atoms, 24 k-points, bands at 1 k-point): 26 s on 4 vCPUs (Intel Xeon).", "BoltzTraP2, band interpolation and Boltzmann transport (25 atoms, 5 bands, 550 irreducible k-points): 11 s on 4 vCPUs (Intel Xeon).", "Together these used 42 vCPU-minutes."]}}